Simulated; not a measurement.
{"property": "migration barrier of a dopant or an impurity", "host": "Al2O3", "host_structure": "corundum", "guest": "Pt", "defect": "interstitial Pt", "charge": 2, "unpaired_electrons": 2, "choice_of_charge": "A rough first look in r²SCAN tried the charges +2, +1 and 0. This one was taken as the lowest of those over part of the gap. It needn't be the stable one at a given Fermi level.", "definition": "The highest point of the lowest path that was found on which the guest can travel without end in at least one direction, counted from the defect's lowest form (a form is a relaxed local minimum), at a fixed charge and spin. As for diffusion in equilibrium, the path needn't pass through that form, though a guest that starts there has to get out of it first. The guest may take a host atom's site while that atom stays beside it (within 3.3 Å for the lowest form, unless the path has a lower one, and about 4.7 Å on the way, or 0.3 Å more in the larger cell). It leaves out the energy to form the defect, and any trapping at others.", "method": "Plane-wave PAW DFT in our DFT code, on the host's r²SCAN lattice, with the supercell fixed and all atoms free. Forms were relaxed from many starts and joined by climbing-image elastic bands, in r²SCAN at 420 eV, in 80 sites with one mean-value k-point. The search then went on from its low forms and hops in 270 sites with the Γ point. In all it took 296 relaxations and 240 bands in r²SCAN. r²SCAN's barrier is from single points on the deciding structures, at 520 eV with one mean-value k-point. HSE06's adds to each of those the change from r²SCAN to HSE06 in the 80-site cell, where both relaxed the forms and the bands. HSE06 had no search of its own. The number of unpaired electrons was held, and a path on which it changes could be lower. A charged cell has a uniform background, and no correction, which would nearly cancel in a barrier. There is no zero-point, thermal, spin–orbit or added dispersion term.", "known_errors": "Against measured barriers of interstitials, r²SCAN missed 13 in covalent semiconductors, mostly silicon, by 0.11 eV on average (at worst 0.75 too low); 5 of H, Li and He in TiO₂, SnO₂ and In₂O₃ by 0.42 eV on average (at worst 1.15 too low); and 10 loosely measured ones, most in nitrides, by 0.43 eV on average (at worst 1.15 too low). HSE06 did about as well. None was of a halogen or in HfO₂, ZrO₂ or Al₂O₃, and a measured barrier can include trapping or be along a harder direction. The search can miss a lower form or path. A second one, with other random starts and twice the effort, moved 3 of 97 barriers by over 0.1 eV. VASP, on the same structures, came within 0.02 eV of 18 r²SCAN barriers of closed-shell defects in hosts with a gap, on average, and 0.11 at worst.", "doubts": ["Some of these results are doubtful; see the notes after them."], "migration_barrier_eV": {"r2SCAN": 2.58, "HSE06": 2.61}, "r2SCAN_barrier_is_for_travel": "in all three dimensions", "directions": {"about": "These are r²SCAN's as relaxed, and those by extent count from form A. Directions and planes are in the conventional cell, and stand for their equivalents, which together may span more dimensions than one path does. All but the lowest had a lighter search, and so are upper bounds.", "r2SCAN_barriers_by_extent_of_travel_eV": {"in all three dimensions": 2.58}, "if_it_never_rests_on_a_host_site": {"r2SCAN_barrier_eV": 2.89, "from_a_form_whose_r2SCAN_energy_is_eV": 0.11, "which_is": "Pt between the sites. Nearest to the guest are 6 O at 2.13 Å and 2 Al at 2.31 Å."}}, "path": {"about": "Structures and energies here are r²SCAN's as relaxed, before the final single points, and energies count from form A. A letter stands for all of a form's copies by symmetry, and a hop may be taken either way. Up to five of the lowest forms are listed, with those on the path. Other atoms than those named may lie well off their sites.", "forms": {"A": {"r2SCAN_energy_eV": 0.0, "is": "Pt on a site of Al, with a displaced Al atom 2.8 Å from it. Nearest to the guest are 6 O at 2.06 to 2.29 Å."}, "B": {"r2SCAN_energy_eV": 0.11, "is": "Pt between the sites. Nearest to the guest are 6 O at 2.13 Å and 2 Al at 2.31 Å."}, "C": {"r2SCAN_energy_eV": 0.3, "is": "Pt 0.4 Å from a site of Al, with a displaced Al atom 2.3 Å from it. Nearest to the guest are 6 O at 2.07 to 2.22 Å, 1 Al at 2.29 Å and 1 Al at 2.49 Å."}, "D": {"r2SCAN_energy_eV": 1.3, "is": "Pt between the sites, with a displaced Al atom 3.2 Å from it. Nearest to the guest are 3 O at 2.03 to 2.07 Å and 3 O at 2.29 to 2.41 Å."}, "E": {"r2SCAN_energy_eV": 1.53, "is": "Pt on a site of Al, with a displaced Al atom 2.8 Å from it. Nearest to the guest are 6 O at 2.06 to 2.31 Å."}, "F": {"r2SCAN_energy_eV": 1.81, "is": "Pt 0.4 Å from a site of Al, with a displaced Al atom 2.3 Å from it. Nearest to the guest are 6 O at 2.04 to 2.25 Å, 1 Al at 2.28 Å and 1 Al at 2.53 Å."}, "G": {"r2SCAN_energy_eV": 2.11, "is": "Pt between the sites, with a displaced Al atom 2.5 Å from it. Nearest to the guest are 2 O at 1.89 Å and 2 O at 2.35 Å."}}, "hops": [{"hop": 1, "between": ["F", "C"], "largest_moves": "Al by 1.5 Å", "r2SCAN_energies_along_it_eV": [1.81, 1.94, 1.48, 0.64, 0.3]}, {"hop": 2, "between": ["G", "F"], "largest_moves": "Pt by 1.2 Å", "r2SCAN_energies_along_it_eV": [2.11, 2.58, 2.4, 1.95, 1.81], "is_the_highest": true, "its_moments_or_occupations_change_on_the_way": true}], "a_sequence_of_hops_that_repeats": [1, 2, 2, 1, 1, 2, 2, 1], "at_the_highest_saddle": "Nearest to the guest are 2 O at 1.89 Å and 1 O at 2.15 Å.", "r2SCAN_top_of_the_lowest_path_found_that_passes_through_A_as_relaxed_eV": 2.76}, "other_spins_with_energies_over_this_lowest_form": [{"unpaired_electrons": 0, "is_a_closed_shell": true, "lowest_form_eV": {"r2SCAN": 0.1, "HSE06": 0.1}, "top_of_its_path_eV": {"r2SCAN": 1.5, "HSE06": 1.47}}], "r2SCAN_as_relaxed_by_sites_in_the_supercell_eV": {"80": 2.69, "270": 2.58, "80, for the larger cell's form and saddle": 2.77}, "structures": {"about": "The cells are the host's r²SCAN ones. The atoms are those within 4.5 Å of the guest, in Å from it, as r²SCAN relaxed them. The saddle needn't lie beside the lowest form.", "space_group": "R-3c (167)", "conventional_cell_ang": [[4.759, 0.0, 0.0], [-2.379, 4.121, 0.0], [0.0, 0.0, 12.995]], "supercell_ang": [[-7.138, -12.364, 0.0], [-7.138, 12.364, 0.0], [0.0, -8.242, -12.995]], "lowest_form": ["Pt 0.00 0.00 0.00", "O 1.89 0.10 -0.82", "O -1.15 1.53 -0.85", "O -1.05 -1.66 -0.87", "O 0.80 1.29 1.57", "O 0.71 -1.41 1.57", "O -1.77 -0.12 1.46", "Al 0.05 -0.03 2.76", "Al 2.38 1.35 0.57", "Al -2.44 -1.42 0.31", "Al 0.05 -2.81 0.60", "Al -2.45 1.43 0.55", "O 1.60 2.60 -0.75", "O 1.38 -2.75 -0.75", "Al -0.03 2.75 -1.62", "Al 2.37 -1.42 -1.63", "O -3.17 -0.08 -0.75", "O 0.68 1.46 -2.91", "O 0.85 -1.40 -2.90", "Al 2.38 1.34 -2.10", "O -1.73 -0.10 -3.02", "Al -2.46 -1.41 -2.02", "O -1.71 -2.75 1.38", "Al -0.06 -2.81 -2.12", "Al -2.42 1.44 -2.18", "Al -0.03 2.74 2.28", "O 3.28 -0.04 1.42", "O -1.69 2.83 1.41", "Al 2.39 -1.43 2.28", "Al -0.03 -0.01 -3.78", "Al -2.43 -1.40 2.64", "O -0.79 1.43 3.57", "O 1.65 -0.16 3.62", "O -0.95 -1.37 3.67", "O 3.87 1.39 -0.74", "O -0.77 -4.07 -0.75", "O -3.23 2.61 -0.76", "O 3.08 -0.15 -2.98", "O -3.29 -2.74 -0.74", "O -1.51 2.77 -3.00", "O -0.78 4.22 -0.77", "O 4.02 -1.53 -0.77", "O -1.69 -2.68 -3.06", "O 0.88 4.10 1.41", "O 3.08 2.84 1.41", "O -3.98 -1.38 1.38", "O 3.07 -2.90 1.40", "O -4.10 1.20 1.39"], "highest_saddle": ["Pt 0.00 0.00 0.00", "O 0.84 -0.51 -1.61", "O -0.99 -0.46 1.55", "O 1.52 0.96 1.18", "Al -0.10 1.04 -2.15", "O -1.80 1.08 -1.35", "O -0.85 2.14 1.13", "Al -0.01 -1.93 1.78", "O -1.55 -1.74 -1.30", "Al -0.16 1.00 2.48", "O 1.65 -1.93 1.09", "O 0.85 2.35 -1.31", "Al 2.43 -0.43 1.90", "Al -0.03 -1.92 -2.46", "Al 2.27 2.27 0.14", "Al -2.38 2.29 0.15", "Al -2.54 -0.46 -2.07", "O 0.78 -0.54 3.17", "Al 2.51 -0.48 -2.10", "Al -2.68 -0.44 1.93", "O 3.03 1.04 -1.20", "O 0.71 -3.13 -1.30", "O -0.90 -0.30 -3.35", "O -1.00 -3.22 1.08", "O -3.38 0.94 0.98", "O 1.48 0.94 -3.41", "O -3.19 -1.93 1.01", "O -1.79 0.83 3.32", "Al -2.34 -3.09 -0.36", "Al 2.22 -3.18 -0.37", "O 3.25 -1.84 -1.17", "O 0.65 2.42 3.22", "Al -0.08 3.67 1.84", "O -1.70 -1.83 3.27", "O -1.71 3.56 -1.19", "O 4.00 -0.34 0.99", "O -0.79 2.33 -3.34", "O 1.63 -1.71 -3.45", "O 1.56 3.77 0.97", "Al 2.34 2.39 -2.54", "Al -2.56 2.33 -2.52", "Al -0.07 3.79 -2.02", "O -4.13 -0.54 -1.19", "O 0.63 -3.17 3.08"]}, "notes_on_the_results": {"doubts": ["If the spin changes on the way, to 0 unpaired electrons, the barrier in r²SCAN could be as low as 1.50 eV. The crossing between the spins wasn't calculated.", "If the spin changes on the way, to 0 unpaired electrons, the barrier in HSE06 could be as low as 1.47 eV. The crossing between the spins wasn't calculated."]}, "warnings_in_any_run_including_those_set_aside": {"cutoff_below_recommended": "The cutoff of 420 eV is below the recommended 500 eV.", "changed_orbitals": "An atom's p, d or f electrons moved to other orbitals or atoms between two SCF runs.", "changed_spin": "The magnetic moment of an atom or the cell changed by 0.6 Bohr magnetons between two SCF runs.", "lost_moment": "An atom or the cell lost its initial magnetic moment.", "neb_electronic_states": "The barrier may be based on energies from two different electronic states.", "neb_end_point": "The last end point has a residual force of 0.053 eV/Å, so the barrier from this end point is underestimated."}, "run_times": ["a first look at one charge, with several r²SCAN relaxations side by side, in our DFT code (81 atoms): 191 s on 16 vCPUs (AMD EPYC).", "a stretch of the search, which is many r²SCAN relaxations and elastic bands, in our DFT code, 6 runs (81 to 271 atoms): 554 to 6,365 s each on 16 vCPUs (AMD EPYC).", "r²SCAN single point, in our DFT code, 6 runs (81 atoms): 9 to 15 s each on 16 vCPUs (AMD EPYC).", "r²SCAN single point, at the higher cutoff and on the finer mesh, in our DFT code, 8 runs (271 atoms): 47 to 106 s each on 16 vCPUs (AMD EPYC).", "relaxations in r²SCAN and then in HSE06, in our DFT code, 4 runs (81 atoms): 55 to 118 s each on 16 vCPUs (AMD EPYC).", "elastic bands in r²SCAN and then in HSE06, with their ends' relaxations, in our DFT code, 4 runs (81 atoms): 166 to 555 s each on 16 vCPUs (AMD EPYC).", "HSE06 single point, in our DFT code, 2 runs (81 atoms): 31 to 70 s each on 16 vCPUs (AMD EPYC).", "r²SCAN single points that test a closed shell against spin-polarised states, in our DFT code (271 atoms): 154 s on 16 vCPUs (AMD EPYC).", "r²SCAN and HSE06 single points that test a closed shell against spin-polarised states, in our DFT code, 2 runs (81 atoms): 98 to 107 s each on 16 vCPUs (AMD EPYC)."]}